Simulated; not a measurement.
{"formula": "Ca6P2NCl3", "space_group": "C2/m", "property": "effective masses", "method": {"name": "r²SCAN without spin–orbit coupling or phonons, as the bare bands' conductivity masses, averaged over each edge's carriers at 300 K", "program": "The DFT code and BoltzTraP2 26.3.1", "known_error": "We have no test on bands as narrow as its holes', whose masses depend strongly on the functional, and whose real carriers often hop as small polarons, while in our tests the electrons' masses of 12 semiconductors were 8% off HSE06's."}, "notes": ["A carrier's mass is the harmonic mean over directions.", "The distance to the next band is the least at one k-point, among the states within 0.1 eV of the edge.", "Values are capped at 50 mₑ. A heavier mass is only rough, and the interpolation's noise can make it far too light.", "Coordinates of k are in the reciprocal axes of the conventional cell.", "The remaining notes are on the crystal's structure and ground state.", "The gap in r²SCAN is typically 20 to 30% too narrow, by our tests."], "values": {"electron_mass_mₑ": 0.61, "electron_masses_by_direction_mₑ": {"at 8° from [10−1]": 0.49, "at 7° from [101]": 0.68, "along b": 0.72}, "electron_density_of_states_mass_mₑ": 1.3, "effective_density_of_conduction_states_at_300_K_per_cm3": 3.7e+19, "conduction_bottom_at": "zone-boundary point k = (0.5, 0.5, −0.5)", "distance_to_the_next_conduction_band_eV": 0.38, "hole_mass_mₑ": 3.8, "hole_masses_by_direction_mₑ": {"at 2° from a": 2.6, "along b": 2.6, "at 2° from the normal to the ab plane": "over 50"}, "hole_density_of_states_mass_mₑ": 7.8, "effective_density_of_valence_states_at_300_K_per_cm3": 5.5e+20, "valence_top_at": "near k = (0.68, 0, −0.31)", "distance_to_the_next_valence_band_eV": 0.03}, "structure": {"cell": {"a": 6.943, "b": 12.075, "c": 7.074, "beta": 108.75}, "sites": [["Ca", "4i", 0.2363, 0, 0.7995], ["Ca", "8j", 0.2168, 0.1501, 0.2028], ["P", "4g", 0, 0.3324, 0], ["N", "2a", 0, 0, 0], ["Cl", "2d", 0, 0.5, 0.5], ["Cl", "4h", 0, 0.1578, 0.5]], "relaxed_in": "r²SCAN", "starting_structure": "a calculated one from the Alexandria database"}, "ground_state": {"method": "r²SCAN", "program": "dft", "energy_above_hull_meV_per_atom": 40, "magnetic_order": "none"}, "notes_on_the_results": {"notes": ["Holes, whose edge lies at a point near k = (0.68, 0, −0.31): 2.57 mₑ at 2° from a, 2.58 along b and 54 at 2° from the normal to the ab plane, with a harmonic mean of 3.77. Their density-of-states mass, with all bands and valleys, is 7.81 mₑ. At the edge's own wavevector, the next band lies 0.41 eV lower. Among the states within 0.1 eV of the edge, that vertical distance falls to about 0.03 eV."]}, "run_times": {"this_property": ["r²SCAN single point with band energies, 5 runs (12 atoms, 36 k-points): from 9 s (bands at 64 k-points) to 19 s (bands at 320 k-points) on 16 vCPUs, summing to 62 s.", "r²SCAN single point with band energies, 2 runs (12 atoms, 36 k-points): 11 s (bands at 1 k-point) and 24 s (bands at 42 k-points) on 4 vCPUs (Intel Xeon).", "BoltzTraP2, band interpolation and Boltzmann transport (12 atoms, 5 bands, 622 irreducible k-points): 24 s on 4 vCPUs (AMD EPYC).", "Together these used 20 vCPU-minutes."]}}